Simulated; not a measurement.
{"step": "AlH(N(CH3)3)* → AlH* + N(CH3)3*", "face": "θ-CuAl₂(101)", "about": "Part of a network of reactions for the thermal atomic layer deposition of CuAl2 on itself. The slab was cut from the crystal at rev-vdW-DF2's lattice (a = 6.044, c = 4.870 Å), and is 6.3 Å thick, with its lowest 42% of atoms held and Al and Cu outermost. In rev-vdW-DF2 its surface energy is 20% above that of the lowest face that was tried, (001), at chemical potentials midway between those of the film's equilibria with its two neighbouring solids. In rev-vdW-DF2's tests of this slab with Cl, CO and an adatom, a finer k-mesh than the energies' moved an energy of adsorption by up to 0.03 eV (2.5%), a wider cell (where the site was the same) by 0.01 eV (1.1%), and more held layers by 0.11 eV (10.4%), where the percentages are of those energies' mean size. By rev-vdW-DF2's static energies this ending would take up more Al even at the film's Al-poor limit, so a lone fragment here binds to a face that would probably be partly covered. The film is taken to be this form of the crystal, though it may grow in another, or be amorphous.", "method": "Plane-wave PAW DFT in our DFT code. rev-vdW-DF2 made the structures and vibrations, from starts that learned potentials proposed, and r²SCAN+rVV10, optB88-vdW and RPBE are single points on those structures. optB88-vdW is close kin to rev-vdW-DF2, so their agreement shows little, and RPBE has no dispersion, so it binds large fragments too weakly. A star marks what is adsorbed. Each fragment is alone in its cell on a clean face, where a film that grows is crowded and rough. Energies are electronic, with no zero-point energy unless they say so. The slab is Al48Cu24, with its lowest 30 atoms held, in a cell of 1.41 nm² by 25 Å, with a dipole correction. Its k-mesh is 2×2 shifted for structures and 3×3 shifted for energies, which are extrapolated from a Gaussian smearing of 0.2 eV. Each energy had a search for lower electronic states. rev-vdW-DF2's also tested for a magnet, and the other methods have spin only where it found one. Wavenumbers are with the slab held still, so by the reduced mass the stretch of a bond to one of its atoms is too low, by up to about half where that atom is much the lighter. Reactants and products are each at their lowest found, and apart, from runs that aren't among those timed here. Atoms count as bonded within 1.22 times the sum of their covalent radii plus 0.1 Å, and hollows of different stacking aren't told apart.", "search": "The learned potential PET-MAD began 18 scans and 40 guesses with the bonds half made, and refined the lowest, which it also tried at 24 other places. Another learned potential climbed from 32 copies of the lowest tops. DFT tried 4 of the lowest paths, and a lower one may exist. Moves between sites and conformers are taken to be faster than the step. One calculator jumped between all these structures, which is the likely cause of any warning on its trajectory's energy.", "known_errors": ["Against 15 barriers of small molecules on Ru, Rh, Ir and NiAl, derived from measurements (three are those of functionals that match molecular beams, one of them RPBE), the mean absolute error was 0.41 eV (46% of the mean size) in rev-vdW-DF2, 0.50 (55%) in r²SCAN+rVV10, 0.35 (39%) in optB88-vdW and 0.16 (18%) in RPBE. On average rev-vdW-DF2 put the 7 from the gas 0.56 eV (77%) too low, the 5 splittings on the surface 0.29 eV (31%) too low and the 3 recombinations 0.28 eV (22%) too high. In rev-vdW-DF2, 29 differences between them of over 0.2 eV (0.87 on average) were 58% off, and 86% had the right sign. So rev-vdW-DF2 missed our pass mark (0.2 eV and 25%, with differences under 50% off and 85% right in sign). RPBE met it. Trends between faces are barely tested. No measured case had a halogen, a precursor or a large ligand, or was on Mo or a silicide.", "In all 26 whole reactions that were checked against tabulated enthalpies (of metal halides, carbonyls and RuO₄), all four methods put the way from the gaseous precursor to the film too far uphill, by a mean 1.6 to 1.9 eV a molecule (47% to 57% of the mean size). Their spread doesn't show this error, and how it's shared among the steps is unknown.", "A random 162 steps were searched again on PET-MAD alone, about three times as hard and from another seed. In rev-vdW-DF2 its top was over 0.1 eV lower (about 14% of a typical barrier) in 24, and that much higher in 11. Only 10 of the lower ones were converged saddles that lead to the products, and those were at most 0.5 eV lower.", "As a test of the program alone, VASP made r²SCAN+rVV10 single points on the same structures for 1099 steps of smaller fragments without spin. Its barriers differed from our DFT code's by a mean 0.004 eV (0.6% of their mean size), and by at most 0.03."], "outcome": "The top is a saddle that was converged on DFT's forces, with a negative curvature along its mode. DFT relaxations from its two sides gave the structures before and after it. Those could stop at 0.05 eV/Å, so either may be a shelf and no true minimum.", "top_above_the_reactants_eV": {"rev-vdW-DF2": 0.78, "r²SCAN+rVV10": 0.91, "optB88-vdW": 0.75, "RPBE": 0.69, "range": "0.22 eV, 28% of their mean size (0.16 eV without RPBE)"}, "reaction_energy_eV": {"rev-vdW-DF2": 0.22, "r²SCAN+rVV10": 0.16, "optB88-vdW": 0.22, "RPBE": 0.27, "range": "0.11 eV, 51% of their mean size (0.06 eV without RPBE)", "signs": "agree"}, "rates": {"about": "By transition-state theory, at kT/h over the highest in free energy of the top and the two sides, with no tunnelling, diffusion or count of equivalent paths. Where two fragments meet, a constant is per site, and is to be multiplied by both coverages. The adsorbate's atoms vibrate harmonically on a rigid slab, with imaginary modes and those under 50 cm⁻¹ raised to that, which understates the entropy of what is loosely bound.", "°C": [200, 300, 400], "forward": {"rev-vdW-DF2_zero_point_change_to_the_top_eV": -0.08, "rev-vdW-DF2_prefactor_over_the_top_at_300_°C_per_s": "2.3e+13", "log10_rate_constant_per_s": {"rev-vdW-DF2": [5.8, 7.2, 8.2], "r²SCAN+rVV10": [4.4, 6.1, 7.2], "optB88-vdW": [6.2, 7.5, 8.4], "RPBE": [6.8, 8.0, 8.9], "range": [2.4, 1.9, 1.7], "range_without_RPBE": [1.8, 1.4, 1.2]}}, "backward": {"rev-vdW-DF2_zero_point_change_to_the_top_eV": -0.03, "rev-vdW-DF2_prefactor_over_the_top_at_300_°C_per_s": "7.1e+12", "log10_rate_constant_per_s": {"rev-vdW-DF2": [7.2, 8.2, 8.9], "r²SCAN+rVV10": [5.2, 6.5, 7.5], "optB88-vdW": [7.5, 8.5, 9.1], "RPBE": [8.8, 9.5, 10.0], "range": [3.6, 3.0, 2.5], "range_without_RPBE": [2.3, 2.0, 1.6]}}}, "in_rev-vdW-DF2": {"apart": {"AlH(N(CH3)3)*": "Al to 4 Al and 1 Cu; H to 1 Al", "AlH*": "Al to 5 Al and 1 Cu", "N(CH3)3*": "N to 1 Al"}, "along_the_path": {"before": {"eV_against_the_top_on_the_structures_mesh": -0.48, "parting_Al1–N6_Å": 2.14, "bonded": "Al to 3 Al and 1 Cu"}, "top": {"eV_against_the_top_on_the_structures_mesh": 0.0, "parting_Al1–N6_Å": 3.35, "bonded": "Al to 5 Al and 1 Cu"}, "after": {"eV_against_the_top_on_the_structures_mesh": -0.26, "parting_Al1–N6_Å": 3.72, "bonded": "Al to 5 Al and 1 Cu; N to 1 Al"}}, "at_the_top": {"bonds_to_the_slab_Å": {"Al1–Cu(s)": [2.52], "Al1–Al(s)": [2.76, 2.8, 2.94, 2.96, 2.98]}, "own_bonds_Å": {"C2–N6": 1.46, "N6–C7": 1.46, "N6–C11": 1.46, "Al1–H15": 1.6}, "bader_charge_e": 0.34, "bader_charges_e": {"Al1": 1.04, "C2": 0.32, "N6": -0.97, "C7": 0.32, "C11": 0.32}, "work_function_eV": {"clean": 4.6, "with_it": 4.29}, "d_band_centre_of_the_bonded_atoms_when_clean_eV": -3.3, "largest_move_of_a_slab_atom_Å": 0.23, "wavenumbers_cm-1": "32i 54 57 67 104 123 132 165 197 255 282 287 390 411 415 429 474 815 1016 1019 1031 1076 1082 1167 1248 1251 1380 1386 1414 1420 1424 1430 1446 1449 1454 1783 2832 2840 2848 2932 2967 2969 2976 3019 3022", "structure_Å": "Al1 0.00 0.00 1.00; C2 -0.68 2.34 3.67; H3 -0.94 2.71 4.68; H4 -0.11 3.13 3.15; H5 -0.05 1.45 3.77; N6 -1.88 2.02 2.90; C7 -2.72 3.21 2.78; H8 -3.62 2.98 2.19; H9 -2.17 4.01 2.27; H10 -3.05 3.58 3.78; C11 -2.63 0.93 3.51; H12 -2.99 1.19 4.53; H13 -3.50 0.68 2.88; H14 -1.99 0.04 3.58; H15 0.05 -0.44 2.54; Al(s) 0.13 0.35 -1.92; Al(s) -1.84 1.79 -0.47; Al(s) 1.22 -2.09 -0.73; Cu(s) 2.18 0.23 -0.26; Al(s) 0.91 2.41 -0.02; Al(s) -2.14 -1.46 -0.07"}}, "run_times": ["a search for a fragment's poses with the learned potential PET-MAD (87 atoms): 792 s on 16 vCPUs (AMD EPYC).", "a search for a step's saddles with the learned potential PET-MAD (87 atoms): 680 s on 16 vCPUs (AMD EPYC).", "rev-vdW-DF2 search for a saddle and its ends in our DFT code, with the learned potential PET-MAD choosing the steps, 2 runs (87 atoms): 1,096 to 2,046 s each on 16 vCPUs (Intel Xeon).", "rev-vdW-DF2 relaxation of a slab in our DFT code (72 atoms): 53 s on 16 vCPUs (Intel Xeon).", "rev-vdW-DF2 single point on a slab in our DFT code, with a search for lower electronic states, 3 runs (72 to 87 atoms): 18 to 509 s each on 16 vCPUs (AMD EPYC, Intel Xeon).", "r²SCAN+rVV10 single point on a slab in our DFT code, with a search for lower electronic states, 2 runs (72 to 87 atoms): 322 to 462 s each on 16 vCPUs (Intel Xeon).", "optB88-vdW single point on a slab in our DFT code, with a search for lower electronic states, 2 runs (72 to 87 atoms): 32 to 48 s each on 16 vCPUs (AMD EPYC, Intel Xeon).", "RPBE single point on a slab in our DFT code, with a search for lower electronic states, 2 runs (72 to 87 atoms): 27 to 88 s each on 16 vCPUs (AMD EPYC, Intel Xeon).", "searches for saddles and their ends with a learned potential, and not DFT (87 atoms): 34 s on one shared H100.", "rev-vdW-DF2 force constants of an adsorbate by finite differences in our DFT code, 3 runs (87 atoms): 485 to 1,018 s each on 16 vCPUs (AMD EPYC, Intel Xeon)."]}